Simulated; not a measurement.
{"step": "CH3CH* → CH3* + CH*", "face": "Rh(100)", "about": "Part of a network of reactions for the thermal atomic layer deposition of Rh on itself. The slab was cut from the crystal at rev-vdW-DF2's lattice (a = 3.811 Å), and is 7.6 Å thick, with its lowest 60% of atoms held. In rev-vdW-DF2 its surface energy is 14% above that of the lowest face that was tried, (111). In rev-vdW-DF2's tests of this slab with Cl, CO and an adatom, a finer k-mesh than the energies' moved an energy of adsorption by up to 0.01 eV (0.6%), a wider cell (where the site was the same) by 0.007 eV (0.4%), and more held layers by 0.02 eV (1.1%), where the percentages are of those energies' mean size.", "method": "Plane-wave PAW DFT in our DFT code. rev-vdW-DF2 made the structures and vibrations, from starts that learned potentials proposed, and r²SCAN+rVV10, optB88-vdW and RPBE are single points on those structures. optB88-vdW is close kin to rev-vdW-DF2, so their agreement shows little, and RPBE has no dispersion, so it binds large fragments too weakly. A star marks what is adsorbed. Each fragment is alone in its cell on a clean face, where a film that grows is crowded and rough. Energies are electronic, with no zero-point energy unless they say so. The slab is Rh80, with its lowest 48 atoms held, in a cell of 1.16 nm² by 25 Å, with a dipole correction. Its k-mesh is 2×2 shifted for structures and 3×3 for energies, which are extrapolated from a Gaussian smearing of 0.2 eV. Each energy had a search for lower electronic states. rev-vdW-DF2's also tested for a magnet, and the other methods have spin only where it found one. Wavenumbers are with the slab held still, so by the reduced mass the stretch of a bond to one of its atoms is too low, by up to about half where that atom is much the lighter. Reactants and products are each at their lowest found, and apart, from runs that aren't among those timed here. Atoms count as bonded within 1.22 times the sum of their covalent radii plus 0.1 Å, and hollows of different stacking aren't told apart.", "search": "The learned potential PET-MAD began 18 scans and 40 guesses with the bonds half made, and refined the lowest, which it also tried at 24 other places. Another learned potential climbed from 32 copies of the lowest tops. DFT tried 2 of the lowest paths, and a lower one may exist. Moves between sites and conformers are taken to be faster than the step. One calculator jumped between all these structures, which is the likely cause of any warning on its trajectory's energy.", "known_errors": ["Against 15 barriers of small molecules on Ru, Rh, Ir and NiAl, derived from measurements (three are those of functionals that match molecular beams, one of them RPBE), the mean absolute error was 0.41 eV (46% of the mean size) in rev-vdW-DF2, 0.50 (55%) in r²SCAN+rVV10, 0.35 (39%) in optB88-vdW and 0.16 (18%) in RPBE. On average rev-vdW-DF2 put the 7 from the gas 0.56 eV (77%) too low, the 5 splittings on the surface 0.29 eV (31%) too low and the 3 recombinations 0.28 eV (22%) too high. In rev-vdW-DF2, 29 differences between them of over 0.2 eV (0.87 on average) were 58% off, and 86% had the right sign. So rev-vdW-DF2 missed our pass mark (0.2 eV and 25%, with differences under 50% off and 85% right in sign). RPBE met it. Trends between faces are barely tested. No measured case had a halogen, a precursor or a large ligand, or was on Mo or a silicide.", "A random 162 steps were searched again on PET-MAD alone, about three times as hard and from another seed. In rev-vdW-DF2 its top was over 0.1 eV lower (about 14% of a typical barrier) in 24, and that much higher in 11. Only 10 of the lower ones were converged saddles that lead to the products, and those were at most 0.5 eV lower.", "As a test of the program alone, VASP made r²SCAN+rVV10 single points on the same structures for 1099 steps of smaller fragments without spin. Its barriers differed from our DFT code's by a mean 0.004 eV (0.6% of their mean size), and by at most 0.03."], "outcome": "The top is a saddle that was converged on DFT's forces, with a negative curvature along its mode. DFT relaxations from its two sides gave the structures before and after it. Those could stop at 0.05 eV/Å, so either may be a shelf and no true minimum.", "top_above_the_reactants_eV": {"rev-vdW-DF2": 0.94, "r²SCAN+rVV10": 0.98, "optB88-vdW": 0.96, "RPBE": 1.02, "range": "0.08 eV, 8% of their mean size (0.04 eV without RPBE)"}, "reaction_energy_eV": {"rev-vdW-DF2": -0.47, "r²SCAN+rVV10": -0.56, "optB88-vdW": -0.43, "RPBE": -0.34, "range": "0.22 eV, 49% of their mean size (0.13 eV without RPBE)", "signs": "agree"}, "rates": {"about": "By transition-state theory, at kT/h over the highest in free energy of the top and the two sides, with no tunnelling, diffusion or count of equivalent paths. Where two fragments meet, a constant is per site, and is to be multiplied by both coverages. The adsorbate's atoms vibrate harmonically on a rigid slab, with imaginary modes and those under 50 cm⁻¹ raised to that, which understates the entropy of what is loosely bound.", "°C": [200, 300, 400], "forward": {"rev-vdW-DF2_zero_point_change_to_the_top_eV": -0.05, "rev-vdW-DF2_prefactor_over_the_top_at_300_°C_per_s": "6.4e+12", "log10_rate_constant_per_s": {"rev-vdW-DF2": [3.2, 5.0, 6.2], "r²SCAN+rVV10": [2.7, 4.6, 5.8], "optB88-vdW": [3.0, 4.8, 6.0], "RPBE": [2.3, 4.2, 5.6], "range": [0.9, 0.8, 0.6], "range_without_RPBE": [0.5, 0.4, 0.4]}}, "backward": {"rev-vdW-DF2_zero_point_change_to_the_top_eV": 0.02, "rev-vdW-DF2_prefactor_over_the_top_at_300_°C_per_s": "9.1e+12", "log10_rate_constant_per_s": {"rev-vdW-DF2": [-2.4, 0.3, 2.2], "r²SCAN+rVV10": [-3.8, -0.8, 1.2], "optB88-vdW": [-2.1, 0.5, 2.4], "RPBE": [-1.7, 0.8, 2.7], "range": [2.1, 1.6, 1.5], "range_without_RPBE": [1.7, 1.3, 1.2]}}}, "in_rev-vdW-DF2": {"apart": {"CH3CH*": "C to 4 Rh; H to 2 Rh", "CH3*": "C to 2 Rh; H to 1 Rh", "CH*": "C to 4 Rh"}, "along_the_path": {"before": {"eV_against_the_top_on_the_structures_mesh": -0.72, "parting_C1–C3_Å": 1.54, "bonded": "C to 4 Rh; H to 1 Rh"}, "top": {"eV_against_the_top_on_the_structures_mesh": 0.0, "parting_C1–C3_Å": 1.93, "bonded": "C to 4 Rh; C to 1 Rh"}, "after": {"eV_against_the_top_on_the_structures_mesh": -1.14, "parting_C1–C3_Å": 2.9, "bonded": "C to 4 Rh; C to 1 Rh"}}, "at_the_top": {"bonds_to_the_slab_Å": {"C1–Rh(s)": [2.05, 2.12, 2.12, 2.33], "C3–Rh(s)": [2.24]}, "own_bonds_Å": {"C1–H2": 1.12, "C1–C3": 1.93, "C3–H4": 1.09, "C3–H5": 1.09, "C3–H6": 1.11}, "bader_charge_e": -0.32, "bader_charges_e": {"C1": -0.42, "H2": 0.08, "C3": -0.12, "H4": 0.05, "H5": 0.05, "H6": 0.05}, "work_function_eV": {"clean": 5.37, "with_it": 4.91}, "d_band_centre_of_the_bonded_atoms_when_clean_eV": -1.69, "largest_move_of_a_slab_atom_Å": 0.15, "wavenumbers_cm-1": "528i 92 202 211 333 335 426 548 713 822 923 1177 1351 1391 2770 2796 3022 3101", "structure_Å": "C1 0.00 0.00 1.08; H2 -0.51 0.51 1.93; C3 1.02 -1.02 2.35; H4 0.18 -1.47 2.88; H5 1.46 -0.17 2.88; H6 1.81 -1.80 2.21; Rh(s) -1.41 -1.21 0.06; Rh(s) -1.47 1.47 0.02; Rh(s) 1.29 -1.29 0.14; Rh(s) 1.21 1.41 0.06"}}, "run_times": ["a search for a fragment's poses with the learned potential PET-MAD (86 atoms): 167 s on 16 vCPUs (AMD EPYC).", "a search for a step's saddles with the learned potential PET-MAD (86 atoms): 1,016 s on 16 vCPUs (Intel Xeon).", "rev-vdW-DF2 search for a saddle and its ends in our DFT code, with the learned potential PET-MAD choosing the steps (86 atoms): 828 s on 16 vCPUs (AMD EPYC).", "rev-vdW-DF2 relaxation of a slab in our DFT code (80 atoms): 67 s on 16 vCPUs (Intel Xeon).", "rev-vdW-DF2 single point on a slab in our DFT code, with a search for lower electronic states, 3 runs (80 to 86 atoms): 36 to 785 s each on 16 vCPUs (AMD EPYC, Intel Xeon).", "r²SCAN+rVV10 single point on a slab in our DFT code, with a search for lower electronic states, 2 runs (80 to 86 atoms): 157 to 730 s each on 16 vCPUs (AMD EPYC, Intel Xeon).", "optB88-vdW single point on a slab in our DFT code, with a search for lower electronic states, 2 runs (80 to 86 atoms): 74 to 129 s each on 16 vCPUs (AMD EPYC, Intel Xeon).", "RPBE single point on a slab in our DFT code, with a search for lower electronic states, 2 runs (80 to 86 atoms): 140 to 153 s each on 16 vCPUs (AMD EPYC, Intel Xeon).", "searches for saddles and their ends with a learned potential, and not DFT (86 atoms): 9 s on one shared H100.", "rev-vdW-DF2 force constants of an adsorbate by finite differences in our DFT code (86 atoms): 881 s on 16 vCPUs (AMD EPYC)."]}